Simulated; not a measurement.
{"formula": "Fe2B", "space_group": "I4/mcm", "property": "pair of antisites", "of": {"defect": "B and Fe on each other's sites", "charge": 0}, "method": {"name": "r²SCAN supercell, relaxed in a fixed cell", "program": "dft", "known_error": "It wasn't checked against measurement; in seven tests a larger cell changed it by up to 0.34 eV, and may change it by more where the two atoms aren't neighbours or leave their sites."}, "notes": ["Two nearby atoms of unlike elements, from among B and Fe, were exchanged in a ferromagnetic supercell of 96 atoms that repeats every 10.2 Å, and all atoms were relaxed in the fixed cell.", "The remaining notes are on the crystal's structure and ground state.", "r²SCAN can give a metal moments that are too large, or that the real one lacks, and can choose the wrong order."], "caution": "The crystal's structure or ground state is in some doubt; see the notes after the results.", "values": {"energy_to_exchange_two_nearby_atoms_eV": 3.03}, "structure": {"cell": {"a": 5.095, "c": 4.231}, "sites": [["Fe", "8h", 0.1676, 0.6676, 0], ["B", "4a", 0, 0, 0.25]], "relaxed_in": "r²SCAN", "starting_structure": "a measured one from the Crystallography Open Database"}, "ground_state": {"method": "r²SCAN", "program": "dft", "energy_above_hull_meV_per_atom": 0, "magnetic_order": "ferromagnetic"}, "notes_on_the_results": {"notes": ["The pair is B–Fe (2.17 Å), whose exchange takes 3.03 eV.", "The mean distance to the atoms that were nearest to each site goes from 2.16 to 2.43 Å with Fe on B's site and from 2.28 to 2.29 Å with B on Fe's site. The distances that shorten by 0.4 Å or more, to under 3.6 Å, are 1 B–Fe from 2.68 to 2.09 Å, 2 Fe–Fe from 3.68 to 2.84 Å, 2 Fe–Fe from 3.68 to 3.03 Å, 1 Fe–Fe from 3.66 to 3.20 Å, 1 B–Fe from 3.60 to 3.15 Å, 1 B–Fe from 3.79 to 3.16 Å and 3 more, which may include new bonds. Besides, 1 B and 1 Fe move by 0.7 to 0.9 Å.", "The exchanged atoms' moments: Fe +2.2 μB, against +2.4 on its own site. Each is counted in a sphere whose size follows the atom's shortest bond, so part of a change can come from that. It changes the crystal's net moment by +0.30 μB.", "The swap is set against the supercell relaxed without it, which lies 0.12 eV under the undistorted crystal. A learned potential (PET-OMat) gave DFT its first guess, and found no other low minimum by pushing the atoms around this pair, leaving aside any in which it goes back.", "The remaining notes are on the crystal's structure and ground state.", "Learned potentials relaxed some other structures of this formula and put them higher, and DFT didn't calculate them, so one may still be lower."]}, "run_times": {"this_property": ["The learned potential PET-OMat, relaxations of a supercell with an antisite pair (96 atoms, 1 defect position): 43 s on 16 vCPUs (AMD EPYC).", "r²SCAN relaxation in a fixed cell, 2 runs (96 atoms, 16 k-points, spin-polarised): 45 min (5 steps) and 98 min (7 steps) on 16 vCPUs (AMD EPYC).", "r²SCAN single point, 2 runs (spin-polarised): 6.3 min (6 atoms, 3,200 k-points) and 14 min (96 atoms, 16 k-points) on 16 vCPUs (Intel Xeon).", "r²SCAN single point (6 atoms, 256 k-points, spin-polarised): 8 s on 4 vCPUs (Intel Xeon).", "r²SCAN single point, 2 runs (96 atoms, 200 k-points, spin-polarised): 88 min to 2.4 h each on 32 vCPUs (Intel Xeon).", "Together these used 167 vCPU-hours.", "Its runs, timed or not, include those on the perfect crystal."]}}